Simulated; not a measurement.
{"material": "amorphous Al₃₄Nb₁₁Te₅₅ oxide", "family": "optical oxide films and glasses", "design": {"base": "Te", "second": "Nb", "second_percent": 11, "third": "Al", "third_percent": 34, "fourth": null, "fourth_percent": 0}, "nominal_atomic_percent": {"Al": 11.79, "Nb": 3.81, "O": 65.34, "Te": 19.06}, "method": "One cell of this glass, which learned potentials quenched from the melt and DFT then relaxed. One cell's values scatter about the glass's. Springs kept the hot anions from pairing. So fast a quench leaves more disorder than a real glass has, and the composition may really crystallise or unmix. VASP then calculated the cells in r²SCAN+rVV10 at one k-point, without spin. A cell counts as relaxed if no force is over 0.15 eV/Å. A learned potential proposes how the ions follow a strain or a field, and directions in which it slides are pinned. That can leave one cell's modulus a fifth too high. The moduli are Voigt's averages, an upper bound. Neighbours are counted within 1.32 times the cation's usual distance to its three nearest anions, and their means are over the cations. The mean bond length averages each kind of bond's median. The formation energy is from the elements' crystals and molecules, whose runs had their own cutoff and k-meshes, with no correction. The electrons' responses are plain r²SCAN's. The spectrum is of independent electrons on a finer mesh, with the empty bands raised by HSE06's shift. Tauc's line is fitted where α is 30,000 to 200,000 per cm, and no gap is given where it ends well below the cells' lowest transitions. The index is at 633 nm, from ε∞ in a finite field, with that spectrum's dispersion.", "check_against_measurements": {"summary": "Against measurements on dense films and bulk glasses of oxides and oxynitrides, this method's mean error, and its root-mean-square error in a change, were: density 1% low and 5% (45 cases); Young's modulus 18% low and 21% (29 cases); index 1% high and 3% (34 cases); dielectric constant κ 3% low and 37% (76 cases); Tauc gap 13% low and 23% (31 cases, and 1 with no value). Over amorphous materials of all sorts, they were 1% high and 2% for 50 bond lengths, and 1% high and 13% for 53 coordination numbers. No formation energy or thermal conductivity was compared.", "properties": {"density": {"bar": "met", "least_change_taken_as_resolved": "12%"}, "Young's modulus": {"bar": "missed, with an error in a change of 21% (23% among films), against a bar of 11% and 64% for predicting no change", "least_change_taken_as_resolved": "26%"}, "refractive index": {"bar": "missed, with an error in a change of 4.1% among films, against a bar of 3.5% and 19% for predicting no change", "least_change_taken_as_resolved": "7%"}, "dielectric constant κ": {"bar": "missed, with an error in a change of 37% (45% among films), against a bar of 15% and 90% for predicting no change", "least_change_taken_as_resolved": "57%"}, "Tauc gap": {"bar": "missed, with an error in a change of 23%, against a bar of 9% and 39% for predicting no change", "least_change_taken_as_resolved": "26%"}, "mean bond length": {"bar": "missed, with an error in a change of 2.7% among films, against a bar of 2% and 22% for predicting no change", "least_change_taken_as_resolved": "4%"}, "mean coordination number": {"bar": "missed, with an error in a change of 13% (15% among films), against a bar of 10% and 69% for predicting no change", "least_change_taken_as_resolved": "17%"}}}, "atoms_in_the_cell": {"Al": 12, "Nb": 4, "O": 66, "Te": 19}, "density_g_per_cm3": 4.762, "youngs_modulus_gpa": 57.233, "mean_coordination": 4.457, "mean_bond_length_angstrom": 1.902, "formation_energy_ev_per_atom": -1.964, "static_dielectric_constant": 16.234, "refractive_index": 2.012, "tauc_gap_ev": 3.876, "bulk_modulus_gpa": 45.133, "shear_modulus_gpa": 22.207, "electronic_dielectric_constant": 3.855, "hse06_gap_between_levels_at_gamma_ev": 3.67, "failures": [], "structure_from_the_learned_potential": {"cubic_cell_side_angstrom": 11.209, "positions_angstrom": {"Al": [[1.358, 7.025, 10.157], [3.008, 7.435, 1.425], [10.724, 3.676, 7.517], [9.076, 10.479, 10.589], [3.462, 7.755, 8.018], [9.915, 1.713, 5.028], [8.67, 8.724, 8.244], [6.706, 2.173, 3.925], [10.758, 6.952, 7.278], [4.229, 5.958, 10.379], [3.883, 10.055, 10.645], [0.431, 4.495, 5.135]], "Nb": [[6.673, 8.333, 10.338], [4.748, 2.217, 9.967], [8.559, 4.492, 3.96], [9.965, 9.543, 5.509]], "O": [[11.154, 4.826, 10.978], [0.301, 10.513, 6.371], [2.887, 11.047, 7.218], [4.352, 8.783, 6.716], [8.639, 8.768, 10.233], [1.707, 5.715, 4.658], [5.59, 9.556, 11.069], [2.991, 7.504, 3.15], [7.11, 7.397, 0.836], [5.699, 6.749, 9.778], [6.722, 4.729, 0.359], [10.567, 8.712, 7.958], [10.839, 7.782, 5.606], [2.277, 11.08, 10.826], [0.314, 7.522, 3.133], [4.771, 4.405, 9.754], [3.123, 8.99, 0.662], [8.499, 0.964, 10.273], [9.04, 10.565, 8.61], [3.835, 9.23, 9.05], [1.135, 3.435, 8.231], [9.689, 1.574, 1.524], [0.194, 2.001, 10.584], [4.109, 6.223, 0.862], [6.369, 2.377, 5.681], [7.255, 0.627, 3.173], [1.049, 8.749, 10.12], [6.937, 3.785, 3.068], [10.262, 1.881, 8.085], [0.134, 6.413, 9.052], [6.733, 2.756, 9.761], [4.81, 2.144, 7.975], [10.759, 10.669, 10.884], [5.053, 2.439, 0.623], [9.162, 0.462, 6.068], [4.169, 6.376, 7.12], [5.399, 9.904, 2.839], [8.374, 5.813, 2.498], [1.736, 3.295, 4.522], [1.762, 8.157, 7.512], [4.895, 2.015, 3.52], [1.351, 6.988, 0.733], [5.339, 5.087, 5.116], [0.992, 9.695, 4.04], [6.865, 8.783, 8.509], [5.34, 10.762, 5.51], [11.129, 0.968, 4.022], [4.604, 0.406, 10.025], [9.33, 9.945, 3.825], [2.798, 2.832, 2.01], [9.062, 3.518, 0.16], [9.055, 6.855, 8.123], [2.925, 6.689, 9.491], [2.853, 2.647, 10.112], [8.113, 5.374, 5.391], [8.08, 10.654, 0.978], [8.587, 2.533, 4.27], [8.502, 8.996, 6.405], [6.193, 4.468, 7.488], [5.682, 7.798, 4.617], [10.655, 3.1, 5.817], [11.148, 5.307, 6.68], [9.504, 4.26, 8.68], [10.542, 4.829, 3.679], [2.421, 0.326, 2.825], [1.532, 4.933, 2.108]], "Te": [[4.557, 9.365, 4.465], [11.184, 6.054, 2.006], [8.606, 1.044, 7.879], [1.445, 1.843, 9.144], [0.969, 9.808, 8.094], [6.681, 4.653, 9.481], [7.531, 10.049, 2.718], [4.663, 10.505, 7.512], [4.026, 1.349, 1.993], [10.856, 3.076, 0.813], [8.0, 1.894, 0.642], [1.076, 9.903, 0.494], [1.644, 7.707, 4.558], [6.545, 5.862, 1.842], [1.574, 0.24, 4.533], [9.675, 5.748, 9.778], [2.843, 4.288, 3.375], [5.854, 6.525, 6.214], [4.971, 3.355, 6.432]]}}, "structure_relaxed_by_dft": {"cubic_cell_side_angstrom": 11.334, "positions_angstrom": {"Al": [[1.378, 7.1, 10.273], [3.033, 7.521, 1.402], [10.827, 3.755, 7.591], [9.193, 10.59, 10.677], [3.483, 7.859, 8.105], [10.062, 1.769, 5.098], [8.809, 8.839, 8.346], [6.828, 2.187, 3.97], [10.917, 7.06, 7.354], [4.288, 6.051, 10.467], [3.919, 10.141, 10.75], [0.409, 4.602, 5.199]], "Nb": [[6.755, 8.416, 10.417], [4.761, 2.21, 10.087], [8.653, 4.516, 3.965], [10.09, 9.663, 5.584]], "O": [[11.161, 4.868, 11.05], [0.328, 10.589, 6.466], [2.95, 11.206, 7.309], [4.346, 8.907, 6.802], [8.743, 8.887, 10.318], [1.675, 5.843, 4.679], [5.637, 9.613, 11.156], [2.949, 7.616, 3.132], [7.251, 7.477, 0.796], [5.783, 6.822, 9.89], [6.775, 4.799, 0.373], [10.719, 8.811, 8.063], [10.972, 7.902, 5.681], [2.288, 11.155, 10.892], [0.291, 7.602, 3.164], [4.827, 4.462, 9.887], [3.142, 9.075, 0.632], [8.558, 0.927, 10.334], [9.216, 10.695, 8.674], [3.861, 9.334, 9.14], [1.08, 3.481, 8.361], [9.737, 1.613, 1.465], [0.276, 2.064, 10.802], [4.153, 6.33, 0.828], [6.483, 2.396, 5.743], [7.362, 0.632, 3.175], [1.032, 8.821, 10.253], [7.044, 3.792, 3.107], [10.331, 1.951, 8.205], [0.139, 6.498, 9.163], [6.762, 2.767, 9.959], [4.951, 2.134, 8.103], [10.886, 10.783, 10.976], [4.997, 2.487, 0.636], [9.353, 0.503, 6.16], [4.262, 6.482, 7.266], [5.568, 9.948, 2.986], [8.483, 5.81, 2.444], [1.718, 3.404, 4.607], [1.771, 8.246, 7.606], [5.011, 2.028, 3.551], [1.373, 7.014, 0.731], [5.346, 5.111, 5.262], [0.933, 9.829, 4.081], [6.985, 8.873, 8.602], [5.442, 10.815, 5.623], [11.277, 1.003, 4.103], [4.643, 0.404, 10.208], [9.398, 10.087, 3.925], [2.824, 2.83, 2.166], [9.072, 3.46, 0.0], [9.205, 6.974, 8.188], [2.958, 6.788, 9.593], [2.868, 2.644, 10.119], [8.159, 5.406, 5.379], [8.189, 10.809, 0.959], [8.713, 2.553, 4.327], [8.644, 9.14, 6.511], [6.271, 4.448, 7.614], [5.721, 7.827, 4.766], [10.76, 3.186, 5.89], [11.286, 5.399, 6.762], [9.601, 4.375, 8.717], [10.655, 4.916, 3.724], [2.485, 0.306, 2.9], [1.536, 4.957, 2.142]], "Te": [[4.662, 9.431, 4.577], [0.01, 6.11, 2.055], [8.733, 1.034, 7.952], [1.38, 1.886, 9.257], [0.974, 9.895, 8.167], [6.731, 4.65, 9.642], [7.667, 10.19, 2.726], [4.691, 10.61, 7.607], [4.088, 1.392, 2.055], [10.829, 3.178, 0.764], [8.053, 1.845, 0.579], [1.081, 10.012, 0.443], [1.648, 7.819, 4.554], [6.673, 5.977, 1.813], [1.584, 0.22, 4.561], [9.773, 5.849, 9.818], [2.831, 4.344, 3.44], [5.922, 6.531, 6.332], [5.088, 3.324, 6.55]]}}, "run_times": ["melt and quench on the learned potential PET-MAD-S 1.6 (with VASP's single points, to correct its pressure), 6 runs (101 to 104 atoms): 7,032 to 11,407 s each on 4 vCPUs (AMD EPYC).", "r²SCAN+rVV10 relaxation in VASP, 6 runs (101 to 104 atoms): 353 to 2,153 s each on 16 vCPUs (AMD EPYC, Intel Xeon).", "r²SCAN response to a field in VASP, 4 runs (101 to 104 atoms): 1,517 to 3,493 s each on 16 vCPUs (AMD EPYC).", "r²SCAN+rVV10 force constants in VASP, 4 runs (101 to 104 atoms): 513 to 910 s each on 16 vCPUs (AMD EPYC, Intel Xeon).", "r²SCAN+rVV10 elastic constants in VASP, 6 runs (101 to 104 atoms): 736 to 1,572 s each on 16 vCPUs (AMD EPYC, Intel Xeon).", "HSE06 levels in VASP, 4 runs (101 to 104 atoms): 252 to 406 s each on 16 vCPUs (AMD EPYC, Intel Xeon).", "r²SCAN optical spectrum in VASP, 4 runs (101 to 104 atoms): 604 to 1,037 s each on 16 vCPUs (AMD EPYC)."]}